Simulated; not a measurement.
{"material": "amorphous SiO₂/largely crystalline HfO₂ with an oxide layer of 50% Ca and 50% Nb, at 3.6×10¹⁴ cations/cm²", "family": "thinner and thicker dipole layers between amorphous silica and largely crystalline hafnia", "design": {"dopant": "Ca", "codopant": "Nb", "share": 50, "cations": 4}, "added_cations_1e14_per_cm2": {"Ca": 1.81, "Nb": 1.81}, "method": "Learned potentials made this structure. NEP89 quenched the two films, and PET-MAD relaxed them, and then, with every mass set to 25 u, melted the middle of the stack at 5000 K, held it at 3200 K for 4.5 ps, cooled it to 1400 K in 9 ps and then to 100 K, and relaxed it. r²SCAN at 500 eV (PAW, Γ point, dipole correction) then relaxed it for up to 12 steps, towards 0.12 eV/Å. Atoms tagged 0 stayed where the potentials put them, and those tagged 2 moved as one body. The undoped stacks' and crystalline oxides' values were calculated beforehand in the DFT code, with the same PAW files. A threshold shift is the vacuum step of a blank, which is the same stack with a layer of HfO₂, less this stack's. The blank's layer has as many cations as this one. What HSE06 adds to the blank is taken from a blank with eight. No cell was tested for whether bonds still join the silica to the hafnia.", "check_against_measurements": "At this dose the method failed its check. With La, Al and Y, mean shifts from the blank were 0.165 V off, where predicting no shift gives 0.166, though the three came out in the measured order. From the stack with no layer, which wasn't the check's zero, they were 0.05 V off. The measured values were interpolated or scaled from other doses, and the other elements and quantities are unchecked at this one. No measured shift was compared for Ca. No measured shift was compared for Nb.", "limits": "There is no silicon channel, gate metal or fixed charge, and the layer was put at the interface by hand. The potentials have no explicit long-range electrostatics. PET-MAD's energies favour large dipoles more than r²SCAN's do, so it probably exaggerates differences between layers. The slab's free faces can set its gap. The melt's height is fixed by an assumed volume for each oxide, which the added thickness mostly repeats.", "note": "This is one small glass. Its step scatters from glass to glass by 0.6 to 1.2 V, depending on the layer, so only the mean of many is a prediction. A state's shares are as the DFT code divides it among the atoms, and another division would give other shares.", "zero_of_the_shifts": "The blank only adds HfO₂ to HfO₂, which should shift nothing, yet its vacuum step lies 0.21 ± 0.05 V from that of the stack with no layer, for an unknown cause. So the zero of these shifts is unsure by about that much, and those from the blank were mostly more negative than the measured ones.", "threshold_shift_of_all_cells_V": {"mean": -0.224, "standard_error": 0.067, "cells": 128, "mean_from_the_stack_with_no_layer": -0.011}, "r2SCAN": {"vacuum_step_hafnia_less_silica_eV": -1.526, "slab_gap_eV": 4.081, "highest_filled_state_shares": {"Si": 0.0, "O": 0.94, "Hf": 0.04, "Ca": 0.01, "Nb": 0.0}, "lowest_empty_state_shares": {"Si": 0.01, "O": 0.33, "Hf": 0.08, "Ca": 0.0, "Nb": 0.58}, "threshold_shift_V": -0.28, "largest_force_left_eV_per_angstrom": 0.082, "dopants": {"Ca": {"effective_coordination_number": 5.2, "oxygen_bond_angstrom": 2.331, "share_of_its_oxygens_on_Si": 0.0, "share_of_its_oxygens_on_Hf": 1.0}, "Nb": {"effective_coordination_number": 4.43, "oxygen_bond_angstrom": 1.899, "share_of_its_oxygens_on_Si": 0.1, "share_of_its_oxygens_on_Hf": 0.9}}, "Si_O_Si_bridges": 44, "oxygens_on_one_Si": 8, "O_O_bonds": 0}, "structure_from_the_learned_potentials": {"cell_angstrom": [10.5, 10.5, 28.0], "elements": "Si O O Si O O Si O O O O O O O O O O O Si Si O Si O O O O Si Si O O Si O O Si Si O Si O Si Si O O O O Si Si O O O O O O O Si Si O O O Si Si Si O O Si O O O Si O O O Si O Hf Hf O Hf O O O Hf O O Hf O O O O O O Hf Hf Hf O O O O Hf O Hf Hf O O Hf Hf O O Hf O Hf Hf O Hf O Hf O Hf O O O O O Hf O O Hf O O O Hf O O O O O O O O O O O Hf O Hf O Ca O O O Nb Ca O O O Nb", "tags": "11011001011100100110111101100100010001010000011110010010001101101000101011122212211221222112121122221112122112222112111122112212112121122122111211111111111", "positions_angstrom": [[3.134, 8.276, 10.54], [3.443, 6.853, 9.819], [6.627, 9.704, 5.548], [9.975, 1.164, 11.252], [10.376, 6.165, 13.75], [6.718, 4.893, 7.742], [4.509, 2.993, 8.455], [5.889, 2.917, 9.292], [7.6, 8.615, 7.839], [0.43, 0.989, 12.582], [5.52, 5.947, 11.708], [7.114, 9.899, 10.092], [5.556, 5.339, 5.404], [1.045, 4.351, 6.065], [3.929, 9.579, 9.938], [8.348, 3.036, 8.405], [1.243, 9.675, 5.678], [7.467, 4.758, 10.315], [2.691, 4.23, 12.044], [0.204, 8.68, 6.455], [3.763, 8.008, 12.04], [7.123, 0.072, 11.564], [3.07, 1.146, 13.31], [8.04, 4.955, 14.24], [4.457, 6.346, 7.524], [8.469, 0.953, 11.716], [4.384, 6.626, 12.665], [7.862, 9.688, 6.624], [9.864, 2.401, 6.368], [1.752, 4.451, 10.695], [4.021, 10.445, 8.564], [7.293, 3.114, 5.956], [2.915, 6.08, 5.431], [1.11, 3.072, 10.043], [3.371, 5.82, 8.587], [4.822, 3.277, 6.875], [7.117, 3.914, 8.985], [10.427, 0.121, 10.092], [1.555, 5.878, 6.321], [7.025, 6.119, 11.091], [3.652, 4.265, 9.004], [3.831, 10.454, 5.444], [1.917, 5.953, 7.902], [3.85, 1.557, 8.654], [6.113, 4.17, 6.403], [1.84, 1.781, 12.492], [6.899, 7.282, 9.982], [4.06, 3.388, 11.99], [5.908, 1.078, 11.854], [1.891, 1.73, 6.297], [5.171, 9.845, 7.582], [2.053, 1.935, 10.828], [8.015, 0.734, 7.113], [0.844, 2.901, 6.801], [8.767, 6.312, 13.698], [9.223, 9.119, 5.946], [2.683, 10.059, 7.729], [0.941, 3.118, 8.415], [0.181, 9.081, 9.66], [7.746, 8.539, 9.456], [2.395, 0.167, 6.242], [3.012, 5.653, 12.82], [7.156, 9.38, 12.697], [8.362, 2.306, 6.934], [1.521, 8.54, 10.432], [4.749, 7.971, 5.525], [0.517, 7.113, 6.063], [4.431, 6.442, 5.91], [9.28, 8.315, 9.994], [0.293, 8.938, 8.062], [10.147, 2.676, 10.649], [5.069, 9.499, 5.983], [7.243, 9.044, 16.569], [8.715, 0.423, 17.04], [6.292, 2.105, 18.412], [3.494, 9.069, 20.776], [4.612, 7.321, 21.065], [5.977, 0.318, 22.538], [10.45, 3.842, 18.81], [3.493, 5.574, 20.777], [4.609, 0.32, 21.062], [7.327, 7.405, 18.51], [5.662, 0.302, 14.597], [7.275, 9.063, 22.166], [3.494, 2.072, 20.775], [0.088, 5.641, 16.53], [8.745, 5.567, 20.777], [6.021, 2.064, 20.579], [8.419, 0.314, 22.588], [2.711, 5.274, 17.985], [8.579, 7.438, 16.934], [2.027, 9.068, 22.17], [0.834, 5.674, 18.464], [3.17, 3.821, 22.589], [8.128, 6.523, 12.207], [4.989, 5.494, 16.759], [8.419, 3.812, 22.587], [4.609, 3.822, 21.063], [8.424, 7.315, 22.594], [7.272, 2.063, 22.164], [6.211, 5.235, 14.993], [2.484, 7.057, 15.531], [1.985, 7.607, 18.296], [2.024, 2.07, 22.165], [3.606, 7.152, 17.222], [0.728, 3.82, 22.539], [8.746, 9.063, 20.776], [0.662, 9.083, 18.462], [2.715, 4.152, 15.521], [9.863, 7.315, 21.068], [9.859, 3.815, 21.064], [0.775, 9.058, 20.586], [7.274, 5.564, 22.166], [9.964, 0.299, 18.963], [6.022, 9.111, 18.428], [3.176, 7.322, 22.596], [0.792, 1.856, 18.444], [1.832, 0.073, 17.979], [4.859, 0.345, 18.892], [5.545, 3.533, 14.391], [6.023, 9.061, 20.582], [5.982, 7.315, 22.539], [1.407, 5.617, 14.933], [9.968, 7.204, 18.818], [5.978, 3.818, 22.537], [2.024, 5.57, 22.169], [8.466, 0.198, 14.932], [0.771, 2.064, 20.581], [10.176, 1.835, 16.838], [4.894, 2.013, 13.237], [6.022, 5.565, 20.581], [9.874, 9.051, 16.913], [0.772, 5.564, 20.583], [2.516, 2.559, 17.806], [4.858, 3.889, 18.899], [3.17, 0.321, 22.588], [8.744, 2.062, 20.773], [7.405, 3.844, 18.681], [0.733, 7.314, 22.544], [0.728, 0.32, 22.538], [7.544, 2.016, 16.819], [6.319, 5.504, 18.488], [4.836, 7.219, 18.945], [9.86, 0.314, 21.064], [7.514, 5.637, 16.693], [8.911, 3.776, 16.868], [8.241, 7.52, 14.745], [1.67, 3.363, 13.019], [5.153, 6.705, 14.094], [3.695, 3.778, 17.086], [3.704, 0.448, 16.882], [4.941, 2.362, 16.841], [7.34, 0.218, 18.554], [4.579, 8.876, 16.965], [7.079, 9.631, 14.597]]}, "structure_after_r2SCAN": {"cell_angstrom": [10.5, 10.5, 28.0], "elements": "Si O O Si O O Si O O O O O O O O O O O Si Si O Si O O O O Si Si O O Si O O Si Si O Si O Si Si O O O O Si Si O O O O O O O Si Si O O O Si Si Si O O Si O O O Si O O O Si O Hf Hf O Hf O O O Hf O O Hf O O O O O O Hf Hf Hf O O O O Hf O Hf Hf O O Hf Hf O O Hf O Hf Hf O Hf O Hf O Hf O O O O O Hf O O Hf O O O Hf O O O O O O O O O O O Hf O Hf O Ca O O O Nb Ca O O O Nb", "tags": "11011001011100100110111101100100010001010000011110010010001101101000101011122212211221222112121122221112122112222112111122112212112121122122111211111111111", "positions_angstrom": [[3.043, 8.304, 10.503], [3.382, 6.878, 9.802], [6.627, 9.704, 5.548], [9.805, 1.169, 11.223], [10.117, 6.114, 13.534], [6.718, 4.893, 7.742], [4.509, 2.993, 8.455], [5.894, 2.907, 9.279], [7.6, 8.615, 7.839], [0.223, 1.038, 12.582], [5.344, 5.941, 11.621], [7.011, 9.928, 10.002], [5.556, 5.339, 5.404], [1.045, 4.351, 6.065], [3.884, 9.586, 9.932], [8.348, 3.036, 8.405], [1.243, 9.675, 5.678], [7.388, 4.782, 10.309], [2.549, 4.233, 11.97], [0.204, 8.68, 6.455], [3.628, 8.054, 12.014], [6.946, 0.08, 11.48], [2.823, 1.198, 13.377], [7.792, 4.88, 14.072], [4.457, 6.346, 7.524], [8.297, 0.942, 11.683], [4.215, 6.646, 12.576], [7.862, 9.688, 6.624], [9.864, 2.401, 6.368], [1.634, 4.449, 10.62], [4.021, 10.445, 8.564], [7.293, 3.114, 5.956], [2.915, 6.08, 5.431], [0.99, 3.055, 10.029], [3.371, 5.82, 8.587], [4.822, 3.277, 6.875], [7.117, 3.914, 8.985], [10.3, 0.122, 10.083], [1.555, 5.878, 6.321], [6.847, 6.143, 11.008], [3.652, 4.265, 9.004], [3.831, 10.454, 5.444], [1.917, 5.953, 7.902], [3.85, 1.557, 8.654], [6.113, 4.17, 6.403], [1.633, 1.823, 12.5], [6.749, 7.305, 9.901], [3.876, 3.341, 11.968], [5.721, 1.074, 11.76], [1.891, 1.73, 6.297], [5.171, 9.845, 7.582], [1.9, 1.921, 10.845], [8.015, 0.734, 7.113], [0.844, 2.901, 6.801], [8.519, 6.254, 13.577], [9.223, 9.119, 5.946], [2.683, 10.059, 7.729], [0.941, 3.118, 8.415], [0.089, 9.086, 9.651], [7.661, 8.546, 9.444], [2.395, 0.167, 6.242], [2.868, 5.666, 12.697], [6.892, 9.328, 12.538], [8.362, 2.306, 6.934], [1.434, 8.57, 10.424], [4.749, 7.971, 5.525], [0.517, 7.113, 6.063], [4.431, 6.442, 5.91], [9.191, 8.311, 9.986], [0.293, 8.938, 8.062], [10.008, 2.672, 10.602], [5.069, 9.499, 5.983], [6.804, 8.89, 16.407], [8.283, 0.272, 16.86], [5.84, 1.927, 18.189], [2.995, 8.907, 20.54], [4.112, 7.159, 20.829], [5.477, 0.156, 22.301], [10.0, 3.68, 18.578], [2.993, 5.412, 20.54], [4.11, 0.158, 20.826], [6.859, 7.262, 18.353], [5.308, 0.173, 14.428], [6.776, 8.901, 21.929], [2.995, 1.91, 20.538], [-0.236, 5.398, 16.285], [8.245, 5.405, 20.54], [5.521, 1.902, 20.342], [7.92, 0.152, 22.351], [2.296, 5.106, 17.76], [8.162, 7.326, 16.819], [1.527, 8.906, 21.933], [0.423, 5.503, 18.222], [2.671, 3.66, 22.352], [7.905, 6.597, 12.122], [4.625, 5.367, 16.556], [7.92, 3.65, 22.35], [4.11, 3.661, 20.826], [7.924, 7.154, 22.357], [6.772, 1.901, 21.927], [5.965, 5.193, 14.844], [2.106, 6.926, 15.292], [1.53, 7.433, 18.033], [1.524, 1.908, 21.928], [3.184, 6.984, 16.989], [0.228, 3.658, 22.302], [8.246, 8.901, 20.54], [0.248, 8.938, 18.242], [2.479, 4.054, 15.262], [9.364, 7.153, 20.832], [9.36, 3.653, 20.827], [0.275, 8.897, 20.349], [6.775, 5.402, 21.929], [9.515, 0.152, 18.732], [5.539, 8.968, 18.206], [2.676, 7.16, 22.359], [0.365, 1.712, 18.213], [1.407, -0.075, 17.783], [4.379, 0.189, 18.649], [5.372, 3.453, 14.314], [5.523, 8.9, 20.345], [5.483, 7.154, 22.303], [1.078, 5.455, 14.708], [9.515, 7.03, 18.567], [5.478, 3.656, 22.301], [1.524, 5.409, 21.932], [8.079, 0.011, 14.764], [0.271, 1.902, 20.344], [9.757, 1.667, 16.615], [4.702, 1.94, 13.192], [5.522, 5.404, 20.344], [9.456, 8.92, 16.716], [0.272, 5.402, 20.347], [2.038, 2.411, 17.447], [4.398, 3.718, 18.667], [2.67, 0.16, 22.351], [8.244, 1.901, 20.537], [6.943, 3.682, 18.46], [0.233, 7.153, 22.308], [0.229, 0.158, 22.302], [7.124, 1.858, 16.619], [5.893, 5.356, 18.29], [4.362, 7.074, 18.723], [9.36, 0.152, 20.827], [7.168, 5.506, 16.542], [8.514, 3.607, 16.624], [7.944, 7.404, 14.644], [1.445, 3.436, 12.937], [4.974, 6.753, 14.006], [3.318, 3.614, 16.865], [3.22, 0.282, 16.561], [4.514, 2.156, 16.606], [6.881, 0.064, 18.364], [4.123, 8.722, 16.729], [6.691, 9.456, 14.432]]}, "run_times": ["melt and quench of 2 cells with the learned potential PET-MAD, 64 runs (155 atoms): 2,238 to 5,243 s each on 4 vCPUs (AMD EPYC, Intel Xeon).", "r²SCAN relaxation, 128 runs (155 atoms): 98 to 640 s each on 16 vCPUs (AMD EPYC, Intel Xeon).", "HSE06 single point, 4 runs (155 atoms): 400 to 647 s each on 16 vCPUs (AMD EPYC)."]}